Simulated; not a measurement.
{"formula": "SmBiW2O9", "space_group": "Pnma", "property": "relaxed structure and ground state", "method": {"name": "revPBE+D3", "program": "our DFT code", "in_general": "The crystal is relaxed with density functional theory in our DFT code, a plane-wave PAW code, using revPBE+D3, with spin. That is revPBE, a GGA functional, with the D3(BJ) correction for dispersion forces. DFT starts from a learned potential's guess (PET-MAD or PET-OMat) where that lies near the starting structure, and from the starting structure too where the guess goes far. A few collinear magnetic orders are tried wherever a moment survives, and the relaxation keeps the starting symmetry unless such an order lowers it. All this is at 0 K, for perfectly ordered crystals, without zero-point energy, spin–orbit coupling or a Hubbard U.", "caveats": ["Sm's empty 4f level may really lie below the conduction band, and narrow the gap.", "Holding 4f in the core can leave false steps in formation energy against La and Lu, which keep it in the valence. We haven't measured them in revPBE+D3. A frozen 4f shell overstates the lanthanides' contraction. In our r²SCAN tests against measured cells, insulators' volumes were typically 2% too large with Pr or Nd and 1 to 2% too small with Dy to Tm, against 0.5% too large with Y, La or Lu.", "Spin–orbit coupling, which is left out, may narrow this gap. In our tests on 266 insulators with bismuth, pooled over methods from PBE and r²SCAN to hybrids and G₀W₀, it took 0.45 eV off the gap in the median, and up to 1.7.", "Our PAW files hold the 4f electrons of Sm in the core, as those of a trivalent ion, so its 4f moments and levels are left out unless a method treats that shell by name."]}, "notes": ["Sm is calculated as trivalent, with its 4f electrons held in the core, so their moment and levels are left out. Its PAW file is pslibrary's, regenerated by Quantum ESPRESSO 7.5's atomic code with an added f projector that was set by agreement with VASP."], "structure": {"cell": {"a": 32.584, "b": 5.693, "c": 4.016}, "sites": [["Sm", "4c", 0.1669, 0.25, 0.2366], ["Bi", "4c", 0.0273, 0.25, 0.7901], ["W", "4c", 0.2937, 0.25, 0.3024], ["W", "4c", 0.4219, 0.25, 0.7992], ["O", "4c", 0.2398, 0.25, 0.228], ["O", "4c", 0.2973, 0.25, 0.7474], ["O", "4c", 0.4276, 0.25, 0.2453], ["O", "8d", 0.0285, 0.5202, 0.2389], ["O", "8d", 0.1116, 0.5033, 0.2381], ["O", "8d", 0.1787, 0.0236, 0.7329]], "relaxed_in": "revPBE+D3", "starting_structure": "a measured one from the Crystallography Open Database", "before_relaxation": {"space_group": "Pnma", "cell": {"a": 32.38, "b": 5.664, "c": 3.996}, "sites": [["Sm", "4c", 0.1665, 0.25, 0.236], ["Bi", "4c", 0.0275, 0.25, 0.7956], ["W", "4c", 0.294, 0.25, 0.3001], ["W", "4c", 0.4223, 0.25, 0.7982], ["O", "4c", 0.241, 0.25, 0.225], ["O", "4c", 0.2981, 0.25, 0.74], ["O", "4c", 0.4281, 0.25, 0.238], ["O", "8d", 0.028, 0.5203, 0.2371], ["O", "8d", 0.111, 0.5039, 0.24], ["O", "8d", 0.1787, 0.024, 0.733]]}}, "values": {"volume_Å3_per_atom": 14.33, "density_g_per_cm3": 7.76, "formation_energy_eV_per_atom": -2.228, "band_gap_eV": 3.07, "least_direct_gap_eV": 3.23, "magnetic_order_without_4f_moments": "none"}, "measured": ["Measured at an unlisted temperature: a = 32.380 Å, b = 5.664 Å and c = 3.996 Å (Li et al., Dalton Transactions, 2011; COD 7016237). The relaxed volume is 1.6% larger. In the measured cell, the relaxed fractional coordinates put every atom within 0.05 Å of its measured place."], "notes_on_the_results": {"notes": ["Relaxed SmBiW₂O₉: space group Pnma, 52 atoms in the primitive cell, 14.33 Å³ per atom, 7.76 g/cm³", "Neighbours: Sm has 7 O at 2.31 to 2.43 Å [2 more O at 3.08 Å]. Bi has 6 O (2 at 2.24, 2 at 2.37 and 2 at 2.70 Å) [2 more O at 3.21 Å]. W1 has 5 O (4 at 1.78 to 1.82 and 1 at 2.23 Å) [WO₅ trigonal bipyramid]. W2 has 6 O (3 at 1.80, 2 at 2.09 and 1 at 2.23 Å) [WO₆ octahedron, uneven bonds, angles 77 to 103°]. O1 and O5 have 1 W at 1.78 to 1.80 Å and 1 Sm at 2.31 to 2.38 Å. O2 and O3 have 2 W (1 at 1.79 to 1.80 and 1 at 2.23 Å) (169 to 173° apart). O4 has 1 W at 2.09 Å and 3 Bi (1 at 2.24, 1 at 2.37 and 1 at 2.70 Å). O6 has 1 W at 1.82 Å and 2 Sm at 2.40 and 2.43 Å. The shortest Bi–W distance is 3.45 Å, Sm–W 3.58 Å and Bi–Bi 3.76 Å.", "DFT ends in this structure both from the starting structure and from a learned potential's guess.", "Formation energy: −2.228 eV per atom, from rhombohedral Sm (space group R-3m), rhombohedral Bi (space group R-3m), bcc W (space group Im-3m) and O₂ molecules.", "Holding 4f in the core can leave false steps in formation energy against La and Lu, which keep it in the valence. We haven't measured them in revPBE+D3. A frozen 4f shell overstates the lanthanides' contraction. In our r²SCAN tests against measured cells, insulators' volumes were typically 2% too large with Pr or Nd and 1 to 2% too small with Dy to Tm, against 0.5% too large with Y, La or Lu. Sm's empty 4f level may really lie below the conduction band, and narrow the gap.", "Magnetism: no moments survive from a start with parallel spins. Sm's 4f moment is left out, since its 4f electrons are held in the core.", "Band gap (revPBE+D3): 3.07 eV, indirect, from a point near k = (0, 0.4, 0.48) to Γ. The least direct gap is 3.23 eV, at a point near k = (0, 0, 0.43). Spin–orbit coupling, which is left out, may narrow this gap. In our tests on 266 insulators with bismuth, pooled over methods from PBE and r²SCAN to hybrids and G₀W₀, it took 0.45 eV off the gap in the median, and up to 1.7. Here k is in the reciprocal axes of the conventional cell."]}, "run_times": {"this_calculation": ["The learned potential PET-OMat, first guess at the structure, which DFT may not use (52 atoms): 18 s on 4 vCPUs (AMD EPYC).", "Our DFT code, revPBE+D3 single point, 3 runs (52 atoms): from 29 s (56 k-points) to 48 s (20 k-points, spin-polarised) on 16 vCPUs, summing to 1.9 min.", "Our DFT code, revPBE+D3 relaxation, 2 runs (52 atoms): 52 s (18 k-points, 7 steps) and 3.2 min (20 k-points, 14 steps) on 16 vCPUs (AMD EPYC).", "Our DFT code, revPBE+D3 single point with band energies, 3 runs (52 atoms, 20 k-points): from 23 s (bands at 7 k-points) to 43 s (bands at 49 k-points) on 16 vCPUs, summing to 1.8 min.", "s-dftd3, D3 dispersion energies at several volumes (52 atoms): 1 s on 4 vCPUs (AMD EPYC).", "Together these used 2.1 vCPU-hours."]}}